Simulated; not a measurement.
{"material": "amorphous SiO₂/largely crystalline HfO₂ with an oxide layer of 75% B and 25% Hg", "family": "dipole layers between amorphous silica and largely crystalline hafnia", "design": {"dopant": "Hg", "codopant": "B", "share": 75}, "added_cations_1e14_per_cm2": {"B": 5.44, "Hg": 1.81}, "method": "Learned potentials made this structure. NEP89 quenched the two films, and PET-MAD relaxed them, and then, with every mass set to 25 u, melted the middle of the stack at 5000 K, held it at 3200 K for 4.5 ps, cooled it to 1400 K in 9 ps and then to 100 K, and relaxed it. r²SCAN at 500 eV (PAW, Γ point, dipole correction) then relaxed it for up to 12 steps, towards 0.12 eV/Å. Atoms tagged 0 stayed where the potentials put them, and those tagged 2 moved as one body. The undoped stacks' and crystalline oxides' values were calculated beforehand in the DFT code, with the same PAW files. A threshold shift is the vacuum step of a blank, which is the same stack with a layer of HfO₂, less this stack's.", "check_against_measurements": "This method missed its check: for six elements, differences between mean shifts were 0.32 V off, where 0.25 was allowed and predicting no change gives 0.44. That supports a large change's direction, and not its size. The other quantities are unchecked. No measured shift was compared for B. No measured shift was compared for Hg.", "limits": "There is no silicon channel, gate metal or fixed charge, and the layer was put at the interface by hand. The potentials have no explicit long-range electrostatics. PET-MAD's energies favour large dipoles more than r²SCAN's do, so it probably exaggerates differences between layers. The slab's free faces can set its gap. The melt's height is fixed by an assumed volume for each oxide, which the added thickness mostly repeats.", "note": "This is one small glass. Its step scatters from glass to glass by 0.6 to 1.2 V, depending on the layer, so only the mean of many is a prediction. A state's shares are as the DFT code divides it among the atoms, and another division would give other shares.", "zero_of_the_shifts": "The blank only adds HfO₂ to HfO₂, which should shift nothing, yet its vacuum step lies 0.26 ± 0.05 V from that of the stack with no layer, for an unknown cause. So the zero of these shifts is unsure by about that much, and those from the blank were mostly more negative than the measured ones.", "threshold_shift_of_all_cells_V": {"mean": -0.563, "standard_error": 0.1, "cells": 96, "mean_from_the_stack_with_no_layer": -0.303}, "r2SCAN": {"vacuum_step_hafnia_less_silica_eV": -0.522, "slab_gap_eV": 2.459, "highest_filled_state_shares": {"Si": 0.0, "O": 0.95, "Hf": 0.05, "Hg": 0.0, "B": 0.0}, "lowest_empty_state_shares": {"Si": 0.04, "O": 0.48, "Hf": 0.0, "Hg": 0.47, "B": 0.0}, "threshold_shift_V": -0.1, "largest_force_left_eV_per_angstrom": 0.105, "dopants": {"B": {"effective_coordination_number": 2.96, "oxygen_bond_angstrom": 1.368, "share_of_its_oxygens_on_Si": 0.47, "share_of_its_oxygens_on_Hf": 0.4}, "Hg": {"effective_coordination_number": 3.05, "oxygen_bond_angstrom": 2.186, "share_of_its_oxygens_on_Si": 1.0, "share_of_its_oxygens_on_Hf": 0.14}}, "Si_O_Si_bridges": 43, "oxygens_on_one_Si": 11, "O_O_bonds": 0}, "structure_from_the_learned_potentials": {"cell_angstrom": [10.5, 10.5, 29.0], "elements": "Si O O Si Si O O O O Si O O O Si O Si O Si O O O O Si O Si Si Si Si O O Si O O O Si Si Si Si O O O O Si O O O Si O O O O O O O O Si O O O O O O O O O Si O Si O Si O Si O O O Hf O O Hf O Hf Hf Hf O O Hf Hf O Hf O O O Hf O Hf O O O O O Hf Hf O O Hf O Hf O O O O O O Hf Hf O O Hf O O O O O Hf O Hf O O O Hf O Hf O O O Hf Hf O O Hf O O O O O Hg B B Hg O O O B B B O O O B O O O O", "tags": "0111101011101010110111000111001100110100100001010011111111011110001000012122112121212112222112111121222122111121111221221211222222122112121121211111111111111111111", "positions_angstrom": [[6.169, 8.598, 8.56], [0.185, 10.315, 11.932], [9.723, 3.165, 9.717], [9.507, 9.931, 10.93], [7.593, 5.9, 11.777], [3.147, 6.063, 6.801], [2.21, 4.879, 11.002], [7.966, 6.501, 6.057], [5.435, 7.93, 9.853], [7.015, 9.889, 12.651], [0.017, 6.243, 14.945], [3.481, 0.656, 8.22], [4.314, 4.454, 14.208], [1.668, 5.991, 7.491], [8.184, 9.391, 11.674], [1.436, 3.488, 6.191], [2.144, 9.203, 13.249], [0.822, 10.255, 13.408], [7.749, 8.847, 8.751], [8.063, 6.19, 13.288], [5.291, 1.17, 10.218], [1.31, 7.351, 11.533], [9.06, 3.06, 6.537], [9.16, 4.525, 7.182], [2.323, 1.757, 8.408], [9.83, 4.038, 11.052], [1.505, 5.565, 14.921], [1.341, 6.142, 10.46], [2.502, 4.258, 5.178], [5.231, 5.897, 5.4], [8.748, 7.791, 9.478], [8.212, 4.356, 11.423], [0.892, 1.212, 8.93], [1.892, 6.64, 8.97], [4.864, 6.727, 10.772], [1.332, 2.834, 13.299], [6.396, 6.218, 6.544], [2.424, 7.619, 12.682], [6.425, 4.864, 7.482], [9.197, 1.808, 7.57], [7.363, 1.938, 14.928], [5.918, 7.503, 7.4], [6.14, 3.351, 6.905], [2.119, 2.193, 6.856], [5.834, 2.175, 7.974], [2.999, 2.979, 9.352], [3.899, 4.96, 5.828], [3.802, 7.356, 11.851], [10.445, 3.09, 5.597], [4.702, 3.563, 6.156], [7.207, 9.239, 14.119], [4.535, 3.635, 11.549], [10.364, 5.483, 10.584], [0.166, 3.216, 12.17], [6.006, 5.983, 11.662], [3.526, 4.147, 10.391], [4.313, 5.488, 9.815], [9.069, 0.708, 10.028], [7.493, 2.953, 6.022], [2.858, 2.672, 12.822], [8.128, 6.936, 10.69], [9.979, 8.706, 9.986], [1.074, 1.3, 13.831], [9.209, 6.753, 8.388], [0.376, 6.528, 6.57], [5.028, 0.92, 8.639], [10.269, 9.694, 14.494], [9.854, 1.72, 9.053], [5.696, 10.062, 8.139], [9.309, 6.097, 6.94], [1.32, 4.409, 7.551], [4.42, 3.151, 13.227], [7.326, 10.163, 22.004], [9.259, 1.126, 19.448], [2.072, 2.427, 23.769], [5.576, 3.799, 22.294], [1.795, 6.476, 19.272], [5.579, 8.53, 20.126], [3.828, 6.382, 23.397], [6.167, 2.998, 13.133], [2.075, 3.797, 22.296], [5.584, 10.012, 18.391], [9.075, 9.049, 22.297], [5.62, 3.526, 20.033], [5.578, 5.237, 23.82], [7.348, 2.119, 19.632], [0.319, 7.796, 19.653], [7.324, 7.637, 21.813], [0.328, 6.384, 23.397], [0.323, 7.636, 21.812], [9.075, 7.678, 23.77], [4.541, 1.205, 17.689], [5.853, 1.803, 16.285], [5.577, 10.487, 23.82], [2.152, 4.811, 18.265], [3.983, 8.906, 18.113], [8.227, 6.256, 15.652], [8.994, 3.546, 20.201], [2.072, 7.677, 23.772], [0.332, 3.762, 18.317], [2.075, 9.048, 22.298], [7.327, 6.384, 23.396], [3.82, 7.636, 21.813], [5.528, 9.514, 12.175], [0.326, 1.134, 23.394], [0.325, 10.162, 22.006], [0.467, 2.3, 19.724], [2.015, 8.829, 20.232], [2.032, 1.159, 19.426], [2.184, 5.414, 16.365], [0.322, 2.386, 21.81], [7.167, 0.98, 17.873], [3.716, 3.53, 18.156], [8.925, 4.839, 18.585], [7.488, 7.594, 19.737], [9.075, 10.487, 23.82], [3.819, 2.386, 21.811], [5.543, 4.603, 18.286], [0.327, 4.913, 22.007], [2.076, 10.486, 23.821], [10.141, 0.514, 16.577], [5.573, 2.429, 23.766], [7.037, 5.954, 18.652], [3.614, 7.721, 19.589], [2.078, 5.236, 23.822], [3.826, 1.135, 23.395], [9.073, 2.429, 23.766], [3.826, 4.912, 22.007], [5.573, 7.678, 23.768], [9.076, 3.8, 22.294], [7.398, 3.488, 18.103], [7.326, 1.135, 23.393], [3.825, 10.162, 22.007], [9.255, 6.388, 19.822], [4.499, 1.888, 14.571], [5.575, 9.05, 22.296], [3.785, 2.06, 19.575], [7.321, 2.388, 21.81], [4.202, 5.994, 18.707], [9.022, 10.113, 18.101], [9.077, 5.237, 23.82], [6.158, 5.803, 14.677], [7.326, 4.914, 22.004], [9.031, 8.945, 20.189], [10.421, 8.742, 18.021], [4.376, 0.105, 13.482], [9.584, 6.163, 15.928], [7.49, 6.084, 14.535], [6.648, 2.644, 10.763], [7.315, 1.011, 12.735], [1.266, 4.045, 14.349], [5.58, 0.881, 19.957], [6.97, 1.996, 13.653], [9.692, 10.205, 15.63], [7.174, 9.7, 15.394], [2.131, 3.625, 20.187], [8.411, 9.667, 16.026], [7.325, 8.889, 18.233], [5.358, 4.759, 15.042], [2.316, 6.581, 13.91], [9.897, 5.911, 17.207], [6.031, 10.164, 15.995], [5.582, 4.012, 16.206]]}, "structure_after_r2SCAN": {"cell_angstrom": [10.5, 10.5, 29.0], "elements": "Si O O Si Si O O O O Si O O O Si O Si O Si O O O O Si O Si Si Si Si O O Si O O O Si Si Si Si O O O O Si O O O Si O O O O O O O O Si O O O O O O O O O Si O Si O Si O Si O O O Hf O O Hf O Hf Hf Hf O O Hf Hf O Hf O O O Hf O Hf O O O O O Hf Hf O O Hf O Hf O O O O O O Hf Hf O O Hf O O O O O Hf O Hf O O O Hf O Hf O O O Hf Hf O O Hf O O O O O Hg B B Hg O O O B B B O O O B O O O O", "tags": "0111101011101010110111000111001100110100100001010011111111011110001000012122112121212112222112111121222122111121111221221211222222122112121121211111111111111111111", "positions_angstrom": [[6.169, 8.598, 8.56], [0.185, 10.361, 11.925], [9.725, 3.171, 9.705], [9.508, 9.945, 10.937], [7.579, 5.916, 11.745], [3.147, 6.063, 6.801], [2.215, 4.905, 11.008], [7.966, 6.501, 6.057], [5.431, 7.948, 9.849], [7.033, 9.957, 12.669], [-0.032, 6.325, 14.84], [3.481, 0.656, 8.22], [4.342, 4.595, 14.078], [1.668, 5.991, 7.491], [8.192, 9.418, 11.7], [1.436, 3.488, 6.191], [2.149, 9.258, 13.21], [0.849, 10.318, 13.395], [7.749, 8.847, 8.751], [8.048, 6.236, 13.244], [5.295, 1.186, 10.208], [1.317, 7.392, 11.502], [9.06, 3.06, 6.537], [9.16, 4.525, 7.182], [2.323, 1.757, 8.408], [9.824, 4.064, 11.032], [1.462, 5.657, 14.866], [1.343, 6.162, 10.461], [2.502, 4.258, 5.178], [5.231, 5.897, 5.4], [8.757, 7.804, 9.472], [8.209, 4.379, 11.391], [0.892, 1.212, 8.93], [1.892, 6.64, 8.97], [4.849, 6.744, 10.754], [1.336, 2.91, 13.28], [6.396, 6.218, 6.544], [2.427, 7.685, 12.649], [6.425, 4.864, 7.482], [9.197, 1.808, 7.57], [7.403, 2.12, 14.892], [5.918, 7.503, 7.4], [6.14, 3.351, 6.905], [2.119, 2.193, 6.856], [5.834, 2.175, 7.974], [2.984, 3.0, 9.328], [3.899, 4.96, 5.828], [3.809, 7.399, 11.83], [10.445, 3.09, 5.597], [4.702, 3.563, 6.156], [7.19, 9.317, 14.145], [4.543, 3.637, 11.485], [10.367, 5.503, 10.56], [0.149, 3.256, 12.161], [5.994, 5.98, 11.616], [3.513, 4.173, 10.365], [4.291, 5.518, 9.784], [9.066, 0.707, 10.016], [7.493, 2.953, 6.022], [2.854, 2.79, 12.786], [8.124, 6.955, 10.673], [9.979, 8.723, 9.986], [1.116, 1.366, 13.787], [9.209, 6.753, 8.388], [0.376, 6.528, 6.57], [5.028, 0.92, 8.639], [10.302, 9.805, 14.511], [9.854, 1.72, 9.053], [5.696, 10.062, 8.139], [9.309, 6.097, 6.94], [1.32, 4.409, 7.551], [4.429, 3.235, 13.181], [7.286, 10.445, 21.933], [9.24, 1.403, 19.391], [2.032, 2.71, 23.698], [5.536, 4.081, 22.223], [1.762, 6.766, 19.165], [5.544, 8.804, 20.05], [3.788, 6.665, 23.326], [6.19, 3.066, 13.058], [2.036, 4.08, 22.225], [5.557, 10.245, 18.333], [9.035, 9.331, 22.226], [5.594, 3.801, 19.963], [5.539, 5.519, 23.749], [7.32, 2.386, 19.581], [0.292, 8.067, 19.582], [7.284, 7.919, 21.742], [0.288, 6.666, 23.326], [0.283, 7.918, 21.741], [9.036, 7.961, 23.699], [4.559, 1.479, 17.629], [5.917, 2.056, 16.285], [5.538, 10.77, 23.748], [2.119, 5.057, 18.23], [3.953, 9.159, 18.032], [8.188, 6.519, 15.584], [8.934, 3.826, 20.124], [2.033, 7.96, 23.701], [0.293, 4.026, 18.266], [2.035, 9.33, 22.227], [7.288, 6.666, 23.325], [3.781, 7.918, 21.742], [5.542, 9.596, 12.182], [0.286, 1.417, 23.323], [0.286, 10.444, 21.935], [0.44, 2.567, 19.661], [1.978, 9.105, 20.156], [2.016, 1.447, 19.361], [2.141, 5.572, 16.31], [0.282, 2.668, 21.739], [7.175, 1.211, 17.831], [3.694, 3.79, 18.1], [8.874, 5.103, 18.508], [7.457, 7.848, 19.675], [9.036, 10.769, 23.749], [3.779, 2.668, 21.74], [5.494, 4.868, 18.216], [0.288, 5.195, 21.936], [2.037, 10.768, 23.75], [10.141, 0.746, 16.521], [5.533, 2.711, 23.694], [6.994, 6.196, 18.619], [3.57, 7.992, 19.519], [2.039, 5.518, 23.751], [3.786, 1.417, 23.324], [9.033, 2.711, 23.695], [3.786, 5.194, 21.936], [5.534, 7.961, 23.697], [9.036, 4.082, 22.223], [7.341, 3.722, 18.002], [7.287, 1.418, 23.322], [3.785, 10.444, 21.936], [9.224, 6.657, 19.731], [4.512, 2.032, 14.526], [5.535, 9.332, 22.225], [3.775, 2.327, 19.514], [7.282, 2.67, 21.739], [4.163, 6.255, 18.649], [8.994, 10.365, 18.061], [9.037, 5.52, 23.749], [6.114, 6.018, 14.626], [7.287, 5.197, 21.933], [8.993, 9.222, 20.108], [10.377, 8.979, 17.936], [4.446, 0.226, 13.497], [9.546, 6.358, 15.839], [7.452, 6.267, 14.481], [6.649, 2.674, 10.742], [7.37, 1.073, 12.75], [1.247, 4.124, 14.328], [5.562, 1.143, 19.899], [7.008, 2.102, 13.62], [9.715, 10.388, 15.608], [7.17, 9.871, 15.388], [2.093, 3.911, 20.118], [8.41, 9.896, 16.0], [7.295, 9.123, 18.163], [5.333, 4.947, 14.948], [2.304, 6.644, 13.864], [9.863, 6.147, 17.124], [6.035, 10.389, 15.958], [5.544, 4.22, 16.122]]}, "run_times": ["melt and quench of 2 cells with the learned potential PET-MAD, 64 runs (163 atoms): 2,008 to 6,392 s each on 4 vCPUs (AMD EPYC, Intel Xeon).", "r²SCAN relaxation, 120 runs (163 atoms): 135 to 1,587 s each on 16 vCPUs (AMD EPYC, Intel Xeon).", "HSE06 single point, 3 runs (163 atoms): 745 to 1,022 s each on 16 vCPUs (Intel Xeon)."]}